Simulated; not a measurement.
{"formula": "C25H24AgN8O3P", "space_group": "P1", "property": "refractive index and optical absorption", "method": {"name": "r²SCAN+rVV10 by independent particles, moved to HSE06's gap, without excitons, local fields, phonons or spin–orbit coupling", "program": "dft", "known_error": "In our tests on 54 crystals with direct gaps over 1.2 eV, it missed the refractive index measured below the gap by 3% on average, while Abbe numbers were about a quarter too high, and absorption near the edge was often only half the measured."}, "notes": ["Local fields would lower the index and the absorption most for light polarised perpendicular to its chains.", "The nitrate ion also absorbs light near 4.1 eV, by an excitation within the ion, which a band gap leaves out (in water at 303 nm: Holliman et al., 2017, Sci. Rep. 7, 11105).", "Coordinates of k are in the reciprocal axes of the conventional cell.", "The remaining notes are on the crystal's structure and ground state.", "r²SCAN+rVV10 puts Cu's and Ag's filled d levels too high, so such a compound's gap is typically 0.6 to 1.1 eV too narrow, and can close."], "values": {"refractive_index_at_long_wavelengths": 1.76, "electronic_permittivity": 3.08, "refractive_index_at_589_nm": 1.8, "refractive_index_at_589_nm_by_polarisation": {"nearly perpendicular to the bc plane": 1.76, "at 37° from c": 1.78, "at 22° from b": 1.85}, "birefringence_at_long_wavelengths": 0.083, "birefringence_at_589_nm": 0.087, "abbe_number": 26, "onset_of_direct_absorption_at_1_per_μm_eV": 4.52, "onset_above_band_gap_eV": 0.03, "onset_of_direct_absorption_at_10_per_μm_eV": 4.52, "direct_absorption_at_589_nm_per_μm": 0, "efficiency_of_an_ideal_solar_cell_0.5_μm_thick_by_direct_absorption_percent": 0.0}, "structure": {"cell": {"a": 8.112, "b": 8.931, "c": 10.357, "alpha": 75.56, "beta": 67.96, "gamma": 66.97}, "sites": [["Ag", "1a", -0.0044, -0.0025, -0.0022], ["C", "1a", 0.0219, 0.7879, 0.4612], ["C", "1a", 0.036, 0.1905, 0.3606], ["C", "1a", 0.0507, 0.3324, 0.3808], ["C", "1a", 0.0782, 0.8417, 0.3175], ["C", "1a", 0.1398, 0.6488, 0.5181], ["C", "1a", 0.1786, 0.634, 0.8676], ["C", "1a", 0.255, 0.755, 0.2325], ["C", "1a", 0.315, 0.5624, 0.4326], ["C", "1a", 0.3586, 0.1437, 0.9766], ["C", "1a", 0.3474, 0.0055, 0.5491], ["C", "1a", 0.3727, 0.616, 0.2898], ["C", "1a", 0.3788, 0.7528, 0.8142], ["C", "1a", 0.4369, 0.2122, 0.0425], ["C", "1a", 0.4312, 0.1058, 0.5654], ["C", "1a", 0.4337, 0.9146, 0.4358], ["C", "1a", 0.6026, 0.1138, 0.4691], ["C", "1a", 0.6038, 0.9236, 0.3385], ["C", "1a", 0.6471, 0.5532, 0.6591], ["C", "1a", 0.6902, 0.0222, 0.3558], ["C", "1a", 0.8073, 0.1316, 0.7449], ["C", "1a", 0.8446, 0.3296, 0.7954], ["C", "1a", 0.8813, 0.3457, 0.1874], ["C", "1a", 0.8919, 0.4882, 0.2098], ["C", "1a", 0.952, 0.1959, 0.2636], ["C", "1a", 0.9779, 0.4814, 0.3061], ["P", "1a", 0.923, 0.0158, 0.2355], ["O", "1a", 0.6763, 0.6232, 0.9706], ["O", "1a", 0.7288, 0.837, 0.9886], ["O", "1a", 0.7701, 0.7816, 0.7832], ["N", "1a", 0.2007, 0.7691, 0.8874], ["N", "1a", 0.2951, 0.0879, 0.9252], ["N", "1a", 0.3304, 0.5373, 0.7855], ["N", "1a", 0.4573, 0.6154, 0.7526], ["N", "1a", 0.724, 0.7479, 0.9149], ["N", "1a", 0.7149, 0.2609, 0.6752], ["N", "1a", 0.7401, 0.3864, 0.7081], ["N", "1a", 0.8899, 0.1681, 0.8207], ["H", "1a", 0.0495, 0.606, 0.9161], ["H", "1a", 0.0902, 0.0753, 0.4205], ["H", "1a", 0.0944, 0.6094, 0.6296], ["H", "1a", 0.1194, 0.3262, 0.4548], ["H", "1a", 0.2139, 0.9989, 0.6244], ["H", "1a", 0.3006, 0.7944, 0.1208], ["H", "1a", 0.3373, 0.2456, 0.1449], ["H", "1a", 0.3659, 0.1755, 0.6543], ["H", "1a", 0.4061, 0.4538, 0.4776], ["H", "1a", 0.3677, 0.8376, 0.4222], ["H", "1a", 0.4642, 0.3215, 0.9767], ["H", "1a", 0.4524, 0.8354, 0.8027], ["H", "1a", 0.5089, 0.5515, 0.2216], ["H", "1a", 0.5683, 0.1211, 0.0559], ["H", "1a", 0.6432, 0.5548, 0.5547], ["H", "1a", 0.6685, 0.1896, 0.4848], ["H", "1a", 0.6683, 0.8552, 0.2485], ["H", "1a", 0.7232, 0.631, 0.6578], ["H", "1a", 0.8167, 0.3514, 0.1106], ["H", "1a", 0.8133, 0.0083, 0.7447], ["H", "1a", 0.8329, 0.604, 0.1518], ["H", "1a", 0.877, 0.4086, 0.8391], ["H", "1a", 0.8853, 0.853, 0.5291], ["H", "1a", 0.9891, 0.5919, 0.3221]], "relaxed_in": "r²SCAN+rVV10", "starting_structure": "a measured one from the Crystallography Open Database"}, "ground_state": {"method": "r²SCAN+rVV10", "program": "dft", "energy_above_hull_meV_per_atom": 346, "magnetic_order": "none"}, "notes_on_the_results": {"notes": ["Every transition is moved up by 0.90 eV, which makes the least direct gap 4.52 eV, as in HSE06. The band gap in HSE06 is 4.49 eV, and without phonons nothing is absorbed between the two.", "The transition across r²SCAN+rVV10's least direct gap, at the zone-boundary point k = (0.5, 0.5, 0.5), is weak: its Kane energy 2|p|²/m is 0.27 eV, as a mean over polarisations. The first transition at that point whose mean Kane energy is 1 eV or more lies 1.06 eV higher. But absorption is strong just above that gap, so the transition across the least direct gap doesn't describe the edge.", "Some polarisation reaches 1 per μm at 4.52 eV, and at 4.65 eV all of them do, a spread of 0.13 eV. The first polarisation lies at 53° from a and the last at 5° from c, 88° apart.", "Up to 12 eV, the mean ε₂, smoothed by 0.1 eV, has 6 peaks, of which the lowest in energy and the most prominent are 1.1 at 4.6 eV, 4.9 at 5.9 eV, 5.0 at 6.5 eV and 1.9 at 7.7 eV.", "The onsets share the error of HSE06's gap. In our tests on crystals other than halides to which it gave 4 to 6 eV, HSE06 missed 14 measured band gaps by 0.4 eV on average, nearly always too narrow, and 28 edges of absorption by as much, either way.", "The remaining notes are on the crystal's structure and ground state.", "Its volume ends 5% smaller than in the measured structure from which it began. The calculation leaves out thermal and zero-point expansion."]}, "run_times": {"this_property": ["HSE06 single point with band energies (62 atoms, 12 k-points, bands at 8 k-points): 83 s on 32 vCPUs (AMD EPYC).", "r²SCAN+rVV10 single point with independent-particle optics, 2 runs (62 atoms, 36 k-points): 1.8 min (1 k-point for the optics, 95 empty bands) and 17 min (152 empty bands, k·p interpolation between the k-points) on 16 vCPUs (AMD EPYC).", "Together these used 5.8 vCPU-hours."]}}